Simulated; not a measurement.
{"formula": "Ba3MnHf2O9", "space_group": "P-3m1", "property": "effective masses", "method": {"name": "r²SCAN+U without spin–orbit coupling or phonons, as the bare bands' conductivity masses, averaged over each edge's carriers at 300 K", "program": "The DFT code and BoltzTraP2 26.3.1", "known_error": "We have no test on magnets, whose masses depend strongly on the functional and the U."}, "notes": ["A carrier's mass is the harmonic mean over directions.", "The distance to the next band is the least at one k-point, among the states within 0.1 eV of the edge.", "The masses are averaged over magnetic domains.", "The moments are held in their order, which a real crystal may have lost at 300 K. Another order, even of nearly the same energy, can halve or double a heavy mass.", "These masses can depend strongly on the U, and with the same U two codes differed by a quarter in one of our tests. Real carriers in such a crystal may hop as small polarons, which are left out.", "The remaining notes are on the crystal's structure and ground state.", "In our tests on oxides, the gap in r²SCAN with a U missed measured ones by 0.5 eV on average, and was about as often too wide as too narrow.", "r²SCAN+U can choose the wrong magnetic order, or give one to a crystal that really has none."], "caution": "Some of these results are doubtful; see the notes after them.", "values": {"electron_mass_mₑ": 2.5, "electron_masses_by_direction_mₑ": {"in the ab plane": 2.6, "along c": 2.5}, "electron_density_of_states_mass_mₑ": 11, "effective_density_of_conduction_states_at_300_K_per_cm3": 9.5e+20, "distance_to_the_next_conduction_band_of_its_spin_eV": 0.0, "hole_mass_mₑ": 2.3, "hole_masses_by_direction_mₑ": {"in the ab plane": 2.2, "along c": 2.6}, "hole_density_of_states_mass_mₑ": 6.4, "effective_density_of_valence_states_at_300_K_per_cm3": 4.1e+20, "distance_to_the_next_valence_band_of_its_spin_eV": 0.0}, "structure": {"cell": {"a": 5.765, "c": 7.068}, "sites": [["Ba", "1a", 0, 0, 0], ["Ba", "2d", "1/3", "2/3", 0.3369], ["Mn", "1b", 0, 0, 0.5], ["Hf", "2d", "1/3", "2/3", 0.8252], ["O", "3e", 0.5, 0, 0], ["O", "6i", 0.1597, 0.8403, 0.6581]], "relaxed_in": "r²SCAN+U (U = 1.7 eV on Mn)", "starting_structure": "a calculated one from the Alexandria database"}, "ground_state": {"method": "r²SCAN+U", "program": "dft", "energy_above_hull_meV_per_atom": 33, "magnetic_order": "antiferromagnetic"}, "notes_on_the_results": {"notes": ["The magnetic cell is twice as large as the crystal's primitive cell. That folds the bands, so the next band can be the same one, brought from another wavevector.", "A check of the slopes at some points suggests that the interpolation makes the electrons about 10% too heavy."]}, "run_times": {"this_property": ["r²SCAN+U single point with band energies, 6 runs (30 atoms, 144 k-points, spin-polarised): from 74 s (bands at 39 k-points) to 3.8 min (bands at 320 k-points) on 16 vCPUs (AMD EPYC), summing to 16 min.", "BoltzTraP2, band interpolation and Boltzmann transport (30 atoms, 22 bands, 662 irreducible k-points): 21 s on 4 vCPUs (Intel Xeon).", "Together these used 4.3 vCPU-hours."]}}